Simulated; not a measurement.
{"formula": "Ca2V(PO4)(P2O7)", "space_group": "P2_1/c", "property": "infrared spectrum", "method": {"name": "r²SCAN+U (U = 1 eV on V), from the harmonic vibrations at Γ and the Born charges, with those charges from Berry phases, and with the electronic permittivity in HSE06", "program": "dft", "known_error": "In our tests of r²SCAN on 200 measured infrared and Raman lines of 41 crystals, half of the frequencies were within 1.6% and nine in ten within 7%, soft ones worst, but no intensity was compared with a measurement; none of those tests was on a magnet."}, "notes": ["In our tests HSE06's electronic permittivity was 5% below the measured one in MnO, and 7 to 25% below PBEsol+U's in four oxides.", "By symmetry, the optical modes are 51Ag + 51Bg, seen in Raman spectra alone; and 50Au + 49Bu, seen in infrared spectra alone.", "Only a few kinds of bond are examined in naming a mode's motion, so it may also stretch others.", "The lines are at their harmonic, transverse frequencies. Stability away from Γ wasn't calculated. Intensities are areas, averaged over directions and for a mole of the formula as it's written. A relative one has the largest as 100, and is null where symmetry forbids the line. Brackets give the direction of the field that is absorbed. Only the main shares of the kinetic energy are given.", "The remaining notes are on the crystal's structure and ground state.", "In our tests on oxides, the gap in r²SCAN with a U missed measured ones by 0.5 eV on average, and was about as often too wide as too narrow.", "r²SCAN+U can choose the wrong magnetic order, or give one to a crystal that really has none."], "caution": "Some of these results are doubtful; see the notes after them.", "structure": {"cell": {"a": 6.407, "b": 6.64, "c": 19.055, "beta": 99.13}, "sites": [["Ca", "4e", 0.1664, 0.1469, 0.0779], ["Ca", "4e", 0.1678, 0.0089, 0.7716], ["V", "4e", 0.446, 0.6457, 0.1225], ["P", "4e", 0.0716, 0.1573, 0.4112], ["P", "4e", 0.3156, 0.5085, 0.7264], ["P", "4e", 0.3292, 0.7031, 0.9509], ["O", "4e", 0.027, 0.1714, 0.9584], ["O", "4e", 0.1314, 0.558, 0.126], ["O", "4e", 0.1743, 0.6652, 0.7523], ["O", "4e", 0.1844, 0.1786, 0.2036], ["O", "4e", 0.1914, 0.5076, 0.9651], ["O", "4e", 0.1894, 0.6603, 0.4019], ["O", "4e", 0.226, 0.2082, 0.3603], ["O", "4e", 0.4093, 0.7206, 0.5256], ["O", "4e", 0.4057, 0.5785, 0.6586], ["O", "4e", 0.4811, 0.1272, 0.5829], ["O", "4e", 0.4844, 0.5381, 0.2193]], "relaxed_in": "r²SCAN+U (U = 1 eV on V)", "starting_structure": "a measured one from the Crystallography Open Database"}, "values": {"infrared_active_lines": 99, "strongest_line_cm-1": 1056, "its_intensity_km_per_mol": 1383, "total_intensity_km_per_mol": 13218, "highest_polar_longitudinal_frequency_cm-1": 1245, "lines": [{"frequency_cm-1": 48, "symmetry": "Bu (⊥ b)", "relative_intensity": 2, "raman_active": false, "kinetic_energy": "Ca 42%, O 36%"}, {"frequency_cm-1": 50, "symmetry": "Ag", "relative_intensity": null, "raman_active": true, "kinetic_energy": "O 36%, Ca 35%, P 18%"}, {"frequency_cm-1": 58, "symmetry": "Au (∥ b)", "relative_intensity": 0, "raman_active": false, "kinetic_energy": "O 49%, P 21%, Ca 19%"}, {"frequency_cm-1": 61, "symmetry": "Bg", "relative_intensity": null, "raman_active": true, "kinetic_energy": "O 36%, Ca 36%, P 19%"}, {"frequency_cm-1": 77, "symmetry": "Bg", "relative_intensity": null, "raman_active": true, "kinetic_energy": "Ca 48%, O 35%"}, {"frequency_cm-1": 84, "symmetry": "Au (∥ b)", "relative_intensity": 4, "raman_active": false, "kinetic_energy": "Ca 56%, O 29%"}, {"frequency_cm-1": 87, "symmetry": "Bu (⊥ b)", "relative_intensity": 3, "raman_active": false, "kinetic_energy": "O 50%, Ca 38%"}, {"frequency_cm-1": 92, "symmetry": "Bg", "relative_intensity": null, "raman_active": true, "kinetic_energy": "Ca 50%, O 45%"}, {"frequency_cm-1": 94, "symmetry": "Au (∥ b)", "relative_intensity": 6, "raman_active": false, "kinetic_energy": "Ca 57%, O 30%"}, {"frequency_cm-1": 97, "symmetry": "Ag", "relative_intensity": null, "raman_active": true, "kinetic_energy": "Ca 59%, O 28%"}, {"frequency_cm-1": 102, "symmetry": "Bu (⊥ b)", "relative_intensity": 0, "raman_active": false, "kinetic_energy": "Ca 47%, O 38%"}, {"frequency_cm-1": 103, "symmetry": "Ag", "relative_intensity": null, "raman_active": true, "kinetic_energy": "Ca 71%, O 23%"}, {"frequency_cm-1": 104, "symmetry": "Ag", "relative_intensity": null, "raman_active": true, "kinetic_energy": "Ca 44%, O 38%"}, {"frequency_cm-1": 109, "symmetry": "Au (∥ b)", "relative_intensity": 2, "raman_active": false, "kinetic_energy": "Ca 44%, O 38%, P 15%"}, {"frequency_cm-1": 116, "symmetry": "Bg", "relative_intensity": null, "raman_active": true, "kinetic_energy": "O 48%, Ca 26%, P 21%"}, {"frequency_cm-1": 125, "symmetry": "Bu (⊥ b)", "relative_intensity": 2, "raman_active": false, "kinetic_energy": "Ca 45%, O 40%"}, {"frequency_cm-1": 126, "symmetry": "Ag", "relative_intensity": null, "raman_active": true, "kinetic_energy": "O 51%, Ca 18%, P 16%"}, {"frequency_cm-1": 129, "symmetry": "Bg", "relative_intensity": null, "raman_active": true, "kinetic_energy": "O 51%, Ca 40%"}, {"frequency_cm-1": 130, "symmetry": "Au (∥ b)", "relative_intensity": 1, "raman_active": false, "kinetic_energy": "Ca 50%, O 33%"}, {"frequency_cm-1": 134, "symmetry": "Bg", "relative_intensity": null, "raman_active": true, "kinetic_energy": "O 52%, V 19%, Ca 17%"}, {"frequency_cm-1": 135, "symmetry": "Ag", "relative_intensity": null, "raman_active": true, "kinetic_energy": "O 51%, Ca 21%, V 16%"}, {"frequency_cm-1": 138, "symmetry": "Bu (⊥ b)", "relative_intensity": 5, "raman_active": false, "kinetic_energy": "Ca 49%, O 34%"}, {"frequency_cm-1": 143, "symmetry": "Au (∥ b)", "relative_intensity": 2, "raman_active": false, "kinetic_energy": "Ca 46%, O 37%"}, {"frequency_cm-1": 143, "symmetry": "Ag", "relative_intensity": null, "raman_active": true, "kinetic_energy": "O 49%, Ca 34%"}, {"frequency_cm-1": 146, "symmetry": "Bg", "relative_intensity": null, "raman_active": true, "kinetic_energy": "O 60%, Ca 21%"}, {"frequency_cm-1": 153, "symmetry": "Au (∥ b)", "relative_intensity": 0, "raman_active": false, "kinetic_energy": "O 70%"}, {"frequency_cm-1": 155, "symmetry": "Bu (⊥ b)", "relative_intensity": 0, "raman_active": false, "kinetic_energy": "O 70%"}, {"frequency_cm-1": 157, "symmetry": "Bg", "relative_intensity": null, "raman_active": true, "kinetic_energy": "O 61%, Ca 23%, P 15%"}, {"frequency_cm-1": 160, "symmetry": "Bu (⊥ b)", "relative_intensity": 0, "raman_active": false, "kinetic_energy": "O 61%, Ca 24%"}, {"frequency_cm-1": 162, "symmetry": "Ag", "relative_intensity": null, "raman_active": true, "kinetic_energy": "O 56%, Ca 27%"}, {"frequency_cm-1": 164, "symmetry": "Au (∥ b)", "relative_intensity": 0, "raman_active": false, "kinetic_energy": "O 47%, Ca 29%"}, {"frequency_cm-1": 169, "symmetry": "Bg", "relative_intensity": null, "raman_active": true, "kinetic_energy": "O 42%, Ca 27%, V 17%"}, {"frequency_cm-1": 170, "symmetry": "Au (∥ b)", "relative_intensity": 0, "raman_active": false, "kinetic_energy": "Ca 49%, O 35%"}, {"frequency_cm-1": 172, "symmetry": "Bu (⊥ b)", "relative_intensity": 5, "raman_active": false, "kinetic_energy": "O 52%, Ca 36%"}, {"frequency_cm-1": 175, "symmetry": "Ag", "relative_intensity": null, "raman_active": true, "kinetic_energy": "O 45%, Ca 38%"}, {"frequency_cm-1": 178, "symmetry": "Bu (⊥ b)", "relative_intensity": 3, "raman_active": false, "kinetic_energy": "O 54%, Ca 26%"}, {"frequency_cm-1": 182, "symmetry": "Bg", "relative_intensity": null, "raman_active": true, "kinetic_energy": "O 53%, Ca 25%, P 19%"}, {"frequency_cm-1": 182, "symmetry": "Ag", "relative_intensity": null, "raman_active": true, "kinetic_energy": "O 73%"}, {"frequency_cm-1": 190, "symmetry": "Bg", "relative_intensity": null, "raman_active": true, "kinetic_energy": "O 56%, Ca 28%"}, {"frequency_cm-1": 191, "symmetry": "Au (∥ b)", "relative_intensity": 0, "raman_active": false, "kinetic_energy": "O 61%, Ca 21%"}, {"frequency_cm-1": 192, "symmetry": "Ag", "relative_intensity": null, "raman_active": true, "kinetic_energy": "O 40%, Ca 34%, P 20%"}, {"frequency_cm-1": 192, "symmetry": "Bg", "relative_intensity": null, "raman_active": true, "kinetic_energy": "O 53%, Ca 21%, P 18%"}, {"frequency_cm-1": 197, "symmetry": "Bu (⊥ b)", "relative_intensity": 3, "raman_active": false, "kinetic_energy": "O 78%"}, {"frequency_cm-1": 204, "symmetry": "Au (∥ b)", "relative_intensity": 0, "raman_active": false, "kinetic_energy": "O 78%, P 16%"}, {"frequency_cm-1": 205, "symmetry": "Ag", "relative_intensity": null, "raman_active": true, "kinetic_energy": "O 59%, P 18%"}, {"frequency_cm-1": 208, "symmetry": "Bg", "relative_intensity": null, "raman_active": true, "kinetic_energy": "O 73%"}, {"frequency_cm-1": 213, "symmetry": "Au (∥ b)", "relative_intensity": 0, "raman_active": false, "kinetic_energy": "O 74%"}, {"frequency_cm-1": 214, "symmetry": "Ag", "relative_intensity": null, "raman_active": true, "kinetic_energy": "O 76%"}, {"frequency_cm-1": 215, "symmetry": "Bu (⊥ b)", "relative_intensity": 2, "raman_active": false, "kinetic_energy": "O 64%, P 21%"}, {"frequency_cm-1": 220, "symmetry": "Bg", "relative_intensity": null, "raman_active": true, "kinetic_energy": "O 69%"}, {"frequency_cm-1": 222, "symmetry": "Ag", "relative_intensity": null, "raman_active": true, "kinetic_energy": "O 78%"}, {"frequency_cm-1": 223, "symmetry": "Bu (⊥ b)", "relative_intensity": 14, "raman_active": false, "kinetic_energy": "O 77%"}, {"frequency_cm-1": 224, "symmetry": "Bg", "relative_intensity": null, "raman_active": true, "kinetic_energy": "O 46%, Ca 23%, P 16%"}, {"frequency_cm-1": 228, "symmetry": "Au (∥ b)", "relative_intensity": 9, "raman_active": false, "kinetic_energy": "O 56%, Ca 26%"}, {"frequency_cm-1": 232, "symmetry": "Ag", "relative_intensity": null, "raman_active": true, "kinetic_energy": "O 67%, P 17%"}, {"frequency_cm-1": 232, "symmetry": "Au (∥ b)", "relative_intensity": 2, "raman_active": false, "kinetic_energy": "O 91%", "motion": "bends P₂O₇ groups"}, {"frequency_cm-1": 235, "symmetry": "Bu (⊥ b)", "relative_intensity": 0, "raman_active": false, "kinetic_energy": "O 76%"}, {"frequency_cm-1": 237, "symmetry": "Ag", "relative_intensity": null, "raman_active": true, "kinetic_energy": "O 50%, Ca 27%, P 16%"}, {"frequency_cm-1": 238, "symmetry": "Au (∥ b)", "relative_intensity": 2, "raman_active": false, "kinetic_energy": "O 68%"}, {"frequency_cm-1": 242, "symmetry": "Bg", "relative_intensity": null, "raman_active": true, "kinetic_energy": "O 67%"}, {"frequency_cm-1": 243, "symmetry": "Bu (⊥ b)", "relative_intensity": 1, "raman_active": false, "kinetic_energy": "O 62%, P 18%"}, {"frequency_cm-1": 248, "symmetry": "Au (∥ b)", "relative_intensity": 0, "raman_active": false, "kinetic_energy": "O 68%"}, {"frequency_cm-1": 250, "symmetry": "Ag", "relative_intensity": null, "raman_active": true, "kinetic_energy": "O 77%"}, {"frequency_cm-1": 253, "symmetry": "Bu (⊥ b)", "relative_intensity": 1, "raman_active": false, "kinetic_energy": "O 47%, Ca 44%"}, {"frequency_cm-1": 255, "symmetry": "Ag", "relative_intensity": null, "raman_active": true, "kinetic_energy": "O 63%, Ca 27%"}, {"frequency_cm-1": 255, "symmetry": "Bg", "relative_intensity": null, "raman_active": true, "kinetic_energy": "O 73%", "motion": "bends P₂O₇ groups"}, {"frequency_cm-1": 256, "symmetry": "Au (∥ b)", "relative_intensity": 0, "raman_active": false, "kinetic_energy": "O 59%, Ca 26%"}, {"frequency_cm-1": 257, "symmetry": "Bg", "relative_intensity": null, "raman_active": true, "kinetic_energy": "Ca 51%, O 42%"}, {"frequency_cm-1": 261, "symmetry": "Bu (⊥ b)", "relative_intensity": 2, "raman_active": false, "kinetic_energy": "O 45%, Ca 39%"}, {"frequency_cm-1": 268, "symmetry": "Au (∥ b)", "relative_intensity": 7, "raman_active": false, "kinetic_energy": "O 59%, Ca 25%"}, {"frequency_cm-1": 270, "symmetry": "Ag", "relative_intensity": null, "raman_active": true, "kinetic_energy": "O 48%, Ca 45%"}, {"frequency_cm-1": 270, "symmetry": "Bu (⊥ b)", "relative_intensity": 7, "raman_active": false, "kinetic_energy": "Ca 47%, O 41%"}, {"frequency_cm-1": 278, "symmetry": "Ag", "relative_intensity": null, "raman_active": true, "kinetic_energy": "O 71%"}, {"frequency_cm-1": 279, "symmetry": "Bg", "relative_intensity": null, "raman_active": true, "kinetic_energy": "O 72%, P 16%"}, {"frequency_cm-1": 280, "symmetry": "Bg", "relative_intensity": null, "raman_active": true, "kinetic_energy": "Ca 46%, O 42%"}, {"frequency_cm-1": 287, "symmetry": "Bg", "relative_intensity": null, "raman_active": true, "kinetic_energy": "O 55%, Ca 23%"}, {"frequency_cm-1": 288, "symmetry": "Bu (⊥ b)", "relative_intensity": 26, "raman_active": false, "kinetic_energy": "O 56%, Ca 28%"}, {"frequency_cm-1": 289, "symmetry": "Au (∥ b)", "relative_intensity": 9, "raman_active": false, "kinetic_energy": "O 53%, Ca 24%"}, {"frequency_cm-1": 292, "symmetry": "Bu (⊥ b)", "relative_intensity": 0, "raman_active": false, "kinetic_energy": "O 61%, P 16%, V 16%"}, {"frequency_cm-1": 295, "symmetry": "Ag", "relative_intensity": null, "raman_active": true, "kinetic_energy": "V 45%, O 45%"}, {"frequency_cm-1": 305, "symmetry": "Au (∥ b)", "relative_intensity": 1, "raman_active": false, "kinetic_energy": "O 50%, V 32%"}, {"frequency_cm-1": 305, "symmetry": "Ag", "relative_intensity": null, "raman_active": true, "kinetic_energy": "O 60%, Ca 26%"}, {"frequency_cm-1": 306, "symmetry": "Bg", "relative_intensity": null, "raman_active": true, "kinetic_energy": "O 50%, V 34%"}, {"frequency_cm-1": 310, "symmetry": "Au (∥ b)", "relative_intensity": 0, "raman_active": false, "kinetic_energy": "O 64%, V 21%"}, {"frequency_cm-1": 316, "symmetry": "Bu (⊥ b)", "relative_intensity": 15, "raman_active": false, "kinetic_energy": "O 51%, V 39%"}, {"frequency_cm-1": 318, "symmetry": "Bu (⊥ b)", "relative_intensity": 20, "raman_active": false, "kinetic_energy": "V 47%, O 46%"}, {"frequency_cm-1": 319, "symmetry": "Bg", "relative_intensity": null, "raman_active": true, "kinetic_energy": "O 52%, V 35%"}, {"frequency_cm-1": 326, "symmetry": "Ag", "relative_intensity": null, "raman_active": true, "kinetic_energy": "V 47%, O 45%"}, {"frequency_cm-1": 345, "symmetry": "Ag", "relative_intensity": null, "raman_active": true, "kinetic_energy": "O 65%, V 19%"}, {"frequency_cm-1": 348, "symmetry": "Au (∥ b)", "relative_intensity": 1, "raman_active": false, "kinetic_energy": "O 59%, V 29%"}, {"frequency_cm-1": 350, "symmetry": "Au (∥ b)", "relative_intensity": 5, "raman_active": false, "kinetic_energy": "O 53%, V 33%"}, {"frequency_cm-1": 353, "symmetry": "Bu (⊥ b)", "relative_intensity": 24, "raman_active": false, "kinetic_energy": "O 67%, V 21%"}, {"frequency_cm-1": 359, "symmetry": "Au (∥ b)", "relative_intensity": 1, "raman_active": false, "kinetic_energy": "O 75%", "motion": "bends P₂O₇ groups"}, {"frequency_cm-1": 360, "symmetry": "Bg", "relative_intensity": null, "raman_active": true, "kinetic_energy": "O 87%", "motion": "bends P₂O₇ groups"}, {"frequency_cm-1": 361, "symmetry": "Ag", "relative_intensity": null, "raman_active": true, "kinetic_energy": "O 88%", "motion": "bends P₂O₇ groups"}, {"frequency_cm-1": 361, "symmetry": "Bu (⊥ b)", "relative_intensity": 28, "raman_active": false, "kinetic_energy": "O 71%, V 17%", "motion": "bends P₂O₇ groups"}, {"frequency_cm-1": 373, "symmetry": "Bg", "relative_intensity": null, "raman_active": true, "kinetic_energy": "O 77%", "motion": "bends P₂O₇ groups"}, {"frequency_cm-1": 382, "symmetry": "Ag", "relative_intensity": null, "raman_active": true, "kinetic_energy": "O 72%, P 16%", "motion": "bends P₂O₇ groups"}, {"frequency_cm-1": 382, "symmetry": "Au (∥ b)", "relative_intensity": 2, "raman_active": false, "kinetic_energy": "O 88%", "motion": "bends P₂O₇ groups"}, {"frequency_cm-1": 382, "symmetry": "Bu (⊥ b)", "relative_intensity": 5, "raman_active": false, "kinetic_energy": "O 87%", "motion": "bends P₂O₇ groups"}, {"frequency_cm-1": 382, "symmetry": "Bg", "relative_intensity": null, "raman_active": true, "kinetic_energy": "O 80%", "motion": "bends P₂O₇ groups"}, {"frequency_cm-1": 390, "symmetry": "Bu (⊥ b)", "relative_intensity": 0, "raman_active": false, "kinetic_energy": "O 88%", "motion": "bends P₂O₇ groups"}, {"frequency_cm-1": 392, "symmetry": "Ag", "relative_intensity": null, "raman_active": true, "kinetic_energy": "O 80%", "motion": "bends P₂O₇ groups"}, {"frequency_cm-1": 397, "symmetry": "Bg", "relative_intensity": null, "raman_active": true, "kinetic_energy": "O 68%"}, {"frequency_cm-1": 405, "symmetry": "Au (∥ b)", "relative_intensity": 1, "raman_active": false, "kinetic_energy": "O 73%", "motion": "bends P₂O₇ groups"}, {"frequency_cm-1": 425, "symmetry": "Bu (⊥ b)", "relative_intensity": 6, "raman_active": false, "kinetic_energy": "O 83%", "motion": "bends PO₄ groups"}, {"frequency_cm-1": 429, "symmetry": "Ag", "relative_intensity": null, "raman_active": true, "kinetic_energy": "O 90%", "motion": "bends PO₄ groups"}, {"frequency_cm-1": 429, "symmetry": "Bg", "relative_intensity": null, "raman_active": true, "kinetic_energy": "O 74%, V 17%"}, {"frequency_cm-1": 429, "symmetry": "Au (∥ b)", "relative_intensity": 2, "raman_active": false, "kinetic_energy": "O 89%", "motion": "bends PO₄ groups"}, {"frequency_cm-1": 433, "symmetry": "Ag", "relative_intensity": null, "raman_active": true, "kinetic_energy": "O 89%", "motion": "bends P₂O₇ groups"}, {"frequency_cm-1": 437, "symmetry": "Bg", "relative_intensity": null, "raman_active": true, "kinetic_energy": "O 95%"}, {"frequency_cm-1": 451, "symmetry": "Bu (⊥ b)", "relative_intensity": 4, "raman_active": false, "kinetic_energy": "O 92%", "motion": "bends P₂O₇ groups"}, {"frequency_cm-1": 451, "symmetry": "Au (∥ b)", "relative_intensity": 0, "raman_active": false, "kinetic_energy": "O 87%", "motion": "bends P₂O₇ groups"}, {"frequency_cm-1": 474, "symmetry": "Ag", "relative_intensity": null, "raman_active": true, "kinetic_energy": "O 95%", "motion": "bends PO₄ groups"}, {"frequency_cm-1": 478, "symmetry": "Au (∥ b)", "relative_intensity": 0, "raman_active": false, "kinetic_energy": "O 92%", "motion": "bends PO₄ groups"}, {"frequency_cm-1": 491, "symmetry": "Bu (⊥ b)", "relative_intensity": 6, "raman_active": false, "kinetic_energy": "O 83%, P 16%", "motion": "bends P₂O₇ groups"}, {"frequency_cm-1": 496, "symmetry": "Bg", "relative_intensity": null, "raman_active": true, "kinetic_energy": "O 91%", "motion": "bends P₂O₇ groups"}, {"frequency_cm-1": 497, "symmetry": "Au (∥ b)", "relative_intensity": 0, "raman_active": false, "kinetic_energy": "O 84%", "motion": "bends P₂O₇ groups"}, {"frequency_cm-1": 500, "symmetry": "Ag", "relative_intensity": null, "raman_active": true, "kinetic_energy": "O 81%", "motion": "bends P₂O₇ groups"}, {"frequency_cm-1": 501, "symmetry": "Bu (⊥ b)", "relative_intensity": 1, "raman_active": false, "kinetic_energy": "O 94%"}, {"frequency_cm-1": 507, "symmetry": "Bg", "relative_intensity": null, "raman_active": true, "kinetic_energy": "O 75%, P 17%"}, {"frequency_cm-1": 523, "symmetry": "Bu (⊥ b)", "relative_intensity": 0, "raman_active": false, "kinetic_energy": "O 75%, P 23%", "motion": "bends P₂O₇ groups"}, {"frequency_cm-1": 524, "symmetry": "Ag", "relative_intensity": null, "raman_active": true, "kinetic_energy": "O 74%, P 22%", "motion": "bends P₂O₇ groups"}, {"frequency_cm-1": 524, "symmetry": "Au (∥ b)", "relative_intensity": 0, "raman_active": false, "kinetic_energy": "O 75%, P 23%", "motion": "bends P₂O₇ groups"}, {"frequency_cm-1": 525, "symmetry": "Bg", "relative_intensity": null, "raman_active": true, "kinetic_energy": "O 76%, P 19%", "motion": "bends P₂O₇ groups"}, {"frequency_cm-1": 530, "symmetry": "Ag", "relative_intensity": null, "raman_active": true, "kinetic_energy": "O 77%, P 22%", "motion": "bends P₂O₇ groups"}, {"frequency_cm-1": 532, "symmetry": "Au (∥ b)", "relative_intensity": 18, "raman_active": false, "kinetic_energy": "O 76%, P 23%", "motion": "bends PO₄ groups"}, {"frequency_cm-1": 532, "symmetry": "Bg", "relative_intensity": null, "raman_active": true, "kinetic_energy": "O 80%, P 19%", "motion": "bends P₂O₇ groups"}, {"frequency_cm-1": 533, "symmetry": "Ag", "relative_intensity": null, "raman_active": true, "kinetic_energy": "O 80%, P 19%", "motion": "bends PO₄ groups"}, {"frequency_cm-1": 535, "symmetry": "Au (∥ b)", "relative_intensity": 0, "raman_active": false, "kinetic_energy": "O 76%, P 21%", "motion": "bends P₂O₇ groups"}, {"frequency_cm-1": 536, "symmetry": "Bu (⊥ b)", "relative_intensity": 3, "raman_active": false, "kinetic_energy": "O 74%, P 23%", "motion": "bends P₂O₇ groups"}, {"frequency_cm-1": 553, "symmetry": "Bu (⊥ b)", "relative_intensity": 12, "raman_active": false, "kinetic_energy": "O 72%, P 26%", "motion": "bends PO₄ groups"}, {"frequency_cm-1": 558, "symmetry": "Bg", "relative_intensity": null, "raman_active": true, "kinetic_energy": "O 75%, P 23%"}, {"frequency_cm-1": 558, "symmetry": "Au (∥ b)", "relative_intensity": 6, "raman_active": false, "kinetic_energy": "O 78%, P 18%", "motion": "bends P₂O₇ groups"}, {"frequency_cm-1": 559, "symmetry": "Bu (⊥ b)", "relative_intensity": 0, "raman_active": false, "kinetic_energy": "O 76%, P 19%", "motion": "bends P₂O₇ groups"}, {"frequency_cm-1": 565, "symmetry": "Ag", "relative_intensity": null, "raman_active": true, "kinetic_energy": "O 75%, P 23%", "motion": "bends P₂O₇ groups"}, {"frequency_cm-1": 568, "symmetry": "Bg", "relative_intensity": null, "raman_active": true, "kinetic_energy": "O 79%, P 18%", "motion": "bends P₂O₇ groups"}, {"frequency_cm-1": 580, "symmetry": "Au (∥ b)", "relative_intensity": 17, "raman_active": false, "kinetic_energy": "O 64%, P 31%", "motion": "bends P₂O₇ groups"}, {"frequency_cm-1": 581, "symmetry": "Bu (⊥ b)", "relative_intensity": 16, "raman_active": false, "kinetic_energy": "O 68%, P 28%", "motion": "bends P₂O₇ groups"}, {"frequency_cm-1": 589, "symmetry": "Ag", "relative_intensity": null, "raman_active": true, "kinetic_energy": "O 68%, P 28%", "motion": "bends P₂O₇ groups"}, {"frequency_cm-1": 590, "symmetry": "Bg", "relative_intensity": null, "raman_active": true, "kinetic_energy": "O 67%, P 28%", "motion": "bends P₂O₇ groups"}, {"frequency_cm-1": 599, "symmetry": "Ag", "relative_intensity": null, "raman_active": true, "kinetic_energy": "O 72%, P 25%", "motion": "bends PO₄ groups"}, {"frequency_cm-1": 604, "symmetry": "Au (∥ b)", "relative_intensity": 12, "raman_active": false, "kinetic_energy": "O 72%, P 23%", "motion": "bends PO₄ groups"}, {"frequency_cm-1": 605, "symmetry": "Bu (⊥ b)", "relative_intensity": 4, "raman_active": false, "kinetic_energy": "O 78%, P 21%", "motion": "bends P₂O₇ groups"}, {"frequency_cm-1": 611, "symmetry": "Bg", "relative_intensity": null, "raman_active": true, "kinetic_energy": "O 72%, P 24%", "motion": "bends PO₄ groups"}, {"frequency_cm-1": 612, "symmetry": "Bu (⊥ b)", "relative_intensity": 3, "raman_active": false, "kinetic_energy": "O 75%, P 21%", "motion": "bends PO₄ groups"}, {"frequency_cm-1": 613, "symmetry": "Au (∥ b)", "relative_intensity": 0, "raman_active": false, "kinetic_energy": "O 81%, P 18%", "motion": "bends P₂O₇ groups"}, {"frequency_cm-1": 622, "symmetry": "Bg", "relative_intensity": null, "raman_active": true, "kinetic_energy": "O 78%, P 20%", "motion": "bends P₂O₇ groups"}, {"frequency_cm-1": 626, "symmetry": "Ag", "relative_intensity": null, "raman_active": true, "kinetic_energy": "O 78%, P 19%", "motion": "bends P₂O₇ groups"}, {"frequency_cm-1": 639, "symmetry": "Bu (⊥ b)", "relative_intensity": 13, "raman_active": false, "kinetic_energy": "O 74%, P 21%", "motion": "bends PO₄ groups"}, {"frequency_cm-1": 642, "symmetry": "Ag", "relative_intensity": null, "raman_active": true, "kinetic_energy": "O 70%, P 24%", "motion": "bends PO₄ groups"}, {"frequency_cm-1": 642, "symmetry": "Au (∥ b)", "relative_intensity": 0, "raman_active": false, "kinetic_energy": "O 71%, P 24%", "motion": "bends PO₄ groups"}, {"frequency_cm-1": 645, "symmetry": "Bg", "relative_intensity": null, "raman_active": true, "kinetic_energy": "O 76%, P 19%", "motion": "bends PO₄ groups"}, {"frequency_cm-1": 744, "symmetry": "Bu (⊥ b)", "relative_intensity": 9, "raman_active": false, "kinetic_energy": "P 51%, O 49%", "motion": "stretches P–O symmetrically"}, {"frequency_cm-1": 748, "symmetry": "Au (∥ b)", "relative_intensity": 3, "raman_active": false, "kinetic_energy": "O 50%, P 49%", "motion": "stretches P–O symmetrically"}, {"frequency_cm-1": 753, "symmetry": "Ag", "relative_intensity": null, "raman_active": true, "kinetic_energy": "O 52%, P 48%", "motion": "stretches P–O symmetrically"}, {"frequency_cm-1": 753, "symmetry": "Bg", "relative_intensity": null, "raman_active": true, "kinetic_energy": "O 52%, P 48%", "motion": "stretches P–O symmetrically"}, {"frequency_cm-1": 911, "symmetry": "Ag", "relative_intensity": null, "raman_active": true, "kinetic_energy": "O 80%, P 20%", "motion": "stretches P–O"}, {"frequency_cm-1": 911, "symmetry": "Bu (⊥ b)", "relative_intensity": 46, "raman_active": false, "kinetic_energy": "O 80%, P 20%", "motion": "stretches P–O"}, {"frequency_cm-1": 913, "symmetry": "Bg", "relative_intensity": null, "raman_active": true, "kinetic_energy": "O 80%, P 20%", "motion": "stretches P–O"}, {"frequency_cm-1": 914, "symmetry": "Au (∥ b)", "relative_intensity": 11, "raman_active": false, "kinetic_energy": "O 80%, P 20%", "motion": "stretches P–O"}, {"frequency_cm-1": 942, "symmetry": "Au (∥ b)", "relative_intensity": 40, "raman_active": false, "kinetic_energy": "O 65%, P 34%", "motion": "stretches P–O antisymmetrically"}, {"frequency_cm-1": 942, "symmetry": "Bu (⊥ b)", "relative_intensity": 85, "raman_active": false, "kinetic_energy": "O 74%, P 25%", "motion": "stretches P–O"}, {"frequency_cm-1": 944, "symmetry": "Ag", "relative_intensity": null, "raman_active": true, "kinetic_energy": "O 66%, P 34%", "motion": "stretches P–O antisymmetrically"}, {"frequency_cm-1": 957, "symmetry": "Bg", "relative_intensity": null, "raman_active": true, "kinetic_energy": "O 90%", "motion": "stretches P–O"}, {"frequency_cm-1": 982, "symmetry": "Au (∥ b)", "relative_intensity": 0, "raman_active": false, "kinetic_energy": "O 92%", "motion": "stretches P–O"}, {"frequency_cm-1": 982, "symmetry": "Ag", "relative_intensity": null, "raman_active": true, "kinetic_energy": "O 91%", "motion": "stretches P–O"}, {"frequency_cm-1": 982, "symmetry": "Bu (⊥ b)", "relative_intensity": 64, "raman_active": false, "kinetic_energy": "O 82%, P 18%", "motion": "stretches P–O"}, {"frequency_cm-1": 987, "symmetry": "Bg", "relative_intensity": null, "raman_active": true, "kinetic_energy": "O 84%, P 16%", "motion": "stretches P–O antisymmetrically"}, {"frequency_cm-1": 987, "symmetry": "Ag", "relative_intensity": null, "raman_active": true, "kinetic_energy": "O 85%, P 15%", "motion": "stretches P–O"}, {"frequency_cm-1": 998, "symmetry": "Au (∥ b)", "relative_intensity": 16, "raman_active": false, "kinetic_energy": "O 95%", "motion": "stretches P–O"}, {"frequency_cm-1": 1000, "symmetry": "Bu (⊥ b)", "relative_intensity": 8, "raman_active": false, "kinetic_energy": "O 96%", "motion": "stretches P–O"}, {"frequency_cm-1": 1020, "symmetry": "Au (∥ b)", "relative_intensity": 9, "raman_active": false, "kinetic_energy": "O 79%, P 20%", "motion": "stretches P–O"}, {"frequency_cm-1": 1021, "symmetry": "Bg", "relative_intensity": null, "raman_active": true, "kinetic_energy": "O 79%, P 21%", "motion": "stretches P–O"}, {"frequency_cm-1": 1022, "symmetry": "Ag", "relative_intensity": null, "raman_active": true, "kinetic_energy": "O 79%, P 21%", "motion": "stretches P–O"}, {"frequency_cm-1": 1022, "symmetry": "Bu (⊥ b)", "relative_intensity": 6, "raman_active": false, "kinetic_energy": "O 80%, P 20%", "motion": "stretches P–O"}, {"frequency_cm-1": 1033, "symmetry": "Bg", "relative_intensity": null, "raman_active": true, "kinetic_energy": "O 69%, P 31%", "motion": "stretches P–O antisymmetrically"}, {"frequency_cm-1": 1051, "symmetry": "Ag", "relative_intensity": null, "raman_active": true, "kinetic_energy": "O 73%, P 26%", "motion": "stretches P–O"}, {"frequency_cm-1": 1053, "symmetry": "Bg", "relative_intensity": null, "raman_active": true, "kinetic_energy": "O 70%, P 30%", "motion": "stretches P–O"}, {"frequency_cm-1": 1056, "symmetry": "Bu (⊥ b)", "relative_intensity": 100, "raman_active": false, "kinetic_energy": "O 61%, P 39%", "motion": "stretches P–O antisymmetrically"}, {"frequency_cm-1": 1064, "symmetry": "Au (∥ b)", "relative_intensity": 49, "raman_active": false, "kinetic_energy": "O 63%, P 37%", "motion": "stretches P–O antisymmetrically"}, {"frequency_cm-1": 1070, "symmetry": "Bg", "relative_intensity": null, "raman_active": true, "kinetic_energy": "O 60%, P 40%", "motion": "stretches P–O antisymmetrically"}, {"frequency_cm-1": 1070, "symmetry": "Ag", "relative_intensity": null, "raman_active": true, "kinetic_energy": "O 57%, P 43%", "motion": "stretches P–O antisymmetrically"}, {"frequency_cm-1": 1072, "symmetry": "Au (∥ b)", "relative_intensity": 0, "raman_active": false, "kinetic_energy": "O 58%, P 41%", "motion": "stretches P–O antisymmetrically"}, {"frequency_cm-1": 1080, "symmetry": "Bu (⊥ b)", "relative_intensity": 17, "raman_active": false, "kinetic_energy": "O 61%, P 39%", "motion": "stretches P–O antisymmetrically"}, {"frequency_cm-1": 1084, "symmetry": "Ag", "relative_intensity": null, "raman_active": true, "kinetic_energy": "O 60%, P 39%", "motion": "stretches P–O antisymmetrically"}, {"frequency_cm-1": 1099, "symmetry": "Au (∥ b)", "relative_intensity": 0, "raman_active": false, "kinetic_energy": "O 59%, P 41%", "motion": "stretches P–O antisymmetrically"}, {"frequency_cm-1": 1101, "symmetry": "Bg", "relative_intensity": null, "raman_active": true, "kinetic_energy": "O 60%, P 40%", "motion": "stretches P–O antisymmetrically"}, {"frequency_cm-1": 1103, "symmetry": "Bu (⊥ b)", "relative_intensity": 13, "raman_active": false, "kinetic_energy": "O 60%, P 40%", "motion": "stretches P–O antisymmetrically"}, {"frequency_cm-1": 1124, "symmetry": "Ag", "relative_intensity": null, "raman_active": true, "kinetic_energy": "O 60%, P 40%", "motion": "stretches P–O antisymmetrically"}, {"frequency_cm-1": 1130, "symmetry": "Au (∥ b)", "relative_intensity": 32, "raman_active": false, "kinetic_energy": "O 60%, P 40%", "motion": "stretches P–O antisymmetrically"}, {"frequency_cm-1": 1141, "symmetry": "Bu (⊥ b)", "relative_intensity": 17, "raman_active": false, "kinetic_energy": "O 58%, P 42%", "motion": "stretches P–O antisymmetrically"}, {"frequency_cm-1": 1147, "symmetry": "Bg", "relative_intensity": null, "raman_active": true, "kinetic_energy": "O 58%, P 42%", "motion": "stretches P–O antisymmetrically"}, {"frequency_cm-1": 1152, "symmetry": "Bu (⊥ b)", "relative_intensity": 28, "raman_active": false, "kinetic_energy": "O 59%, P 41%", "motion": "stretches P–O antisymmetrically"}, {"frequency_cm-1": 1157, "symmetry": "Au (∥ b)", "relative_intensity": 0, "raman_active": false, "kinetic_energy": "O 58%, P 42%", "motion": "stretches P–O antisymmetrically"}, {"frequency_cm-1": 1167, "symmetry": "Ag", "relative_intensity": null, "raman_active": true, "kinetic_energy": "O 57%, P 43%", "motion": "stretches P–O antisymmetrically"}, {"frequency_cm-1": 1169, "symmetry": "Bg", "relative_intensity": null, "raman_active": true, "kinetic_energy": "O 57%, P 43%", "motion": "stretches P–O antisymmetrically"}, {"frequency_cm-1": 1200, "symmetry": "Ag", "relative_intensity": null, "raman_active": true, "kinetic_energy": "O 57%, P 43%", "motion": "stretches P–O antisymmetrically"}, {"frequency_cm-1": 1201, "symmetry": "Bg", "relative_intensity": null, "raman_active": true, "kinetic_energy": "O 57%, P 43%", "motion": "stretches P–O antisymmetrically"}, {"frequency_cm-1": 1202, "symmetry": "Bu (⊥ b)", "relative_intensity": 37, "raman_active": false, "kinetic_energy": "O 57%, P 43%", "motion": "stretches P–O antisymmetrically"}, {"frequency_cm-1": 1234, "symmetry": "Au (∥ b)", "relative_intensity": 10, "raman_active": false, "kinetic_energy": "O 56%, P 44%", "motion": "stretches P–O antisymmetrically"}]}, "ground_state": {"method": "r²SCAN+U", "program": "dft", "energy_above_hull_meV_per_atom": 0, "magnetic_order": "ferromagnetic", "kind_of_order_is_decided_in_this_method": false}, "notes_on_the_results": {"notes": ["The second strongest line, at 942 cm⁻¹, is 85% as strong as the strongest, so a small error could make them change places.", "The Born charges, as means over directions and each element's atoms, are 2.55 for Ca, 3.66 for V, 3.64 for P and −1.79 for O. A line's dipole needn't follow from the mean Born charges, since their principal values run from 2.86 to 4.33 for V and from −3.47 to −1.02 for O.", "The remaining notes are on the crystal's structure and ground state.", "The magnetic order is undecided, since the lowest states are too close to rank with confidence."]}, "run_times": {"this_property": ["r²SCAN+U finite-difference Γ-point phonons with their ground state (68 atoms, 24 k-points, spin-polarised): 3.6 h on 16 vCPUs (Intel Xeon).", "r²SCAN+U single point with Berry-phase polarisation, 103 runs (68 atoms, 50 k-points, spin-polarised): 87 s to 7.5 min each on 16 vCPUs, summing to 7.9 h.", "HSE06 single point (68 atoms, 9 k-points, spin-polarised): 41 min on 16 vCPUs (Intel Xeon).", "HSE06 DFPT permittivity and Born charges with their ground state (68 atoms, 9 k-points, further k-points of its own for the field's response, spin-polarised): 33 min on 32 vCPUs (Intel Xeon).", "Together these used 212 vCPU-hours."]}}